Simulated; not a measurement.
{"formula": "LaS2", "space_group": "Pnma", "property": "point defect", "of": {"defect": "S vacancy", "site": ["S", "4c", 0.3939, 0.25, 0.1432]}, "method": {"name": "HSE06 supercell at one k-point, with the atoms held where r²SCAN left them after a search in PBEsol, and corrected for its size", "program": "VASP 6.6.1, with our DFT code for the band gap and the permittivities, and pydefect 0.10.1 for the correction", "known_error": "Seven anion vacancies' levels were 0.5 eV from measured ones on average."}, "caution": "Some of these results are doubtful; see the notes after them.", "structure": {"cell": {"a": 8.185, "b": 16.42, "c": 4.165}, "sites": [["La", "8d", 0.1301, 0.1116, 0.2161], ["S", "4c", 0.0995, 0.25, 0.6591], ["S", "4c", 0.3939, 0.25, 0.1432], ["S", "8d", 0.1255, 0.5672, 0.2378]], "relaxed_in": "r²SCAN", "starting_structure": "a calculated one from the Materials Project"}, "values": {"host_band_gap_eV": 1.3, "stable_charges": [2, 0], "transition_levels": [{"charges": "+2/0", "above_valence_band_eV": 0.41, "below_conduction_band_eV": 0.9}]}, "ground_state": {"method": "r²SCAN", "program": "our DFT code", "energy_above_hull_meV_per_atom": 0, "magnetic_order": "none"}, "notes_on_the_results": {"notes": ["Charges from +2 to −2 were calculated, in a supercell of 96 atoms whose images lie 11.7 Å apart. There, at one mean-value k-point, away from Γ, VASP relaxed ten defect structures with PBEsol, and then, with r²SCAN, the best at each charge that the defect held. A relaxation stops, often at its first step in the second functional, once it is predicted to gain under 4 meV more in the first or 8 meV in the second, and that gain is counted. One that runs out of steps may have up to 50 meV left. The size correction (after Kumagai and Oba) uses a static permittivity of 16.3 to 19.6 by axis. Of three sites it is on the one that is lowest at a charge of 0, by 0.02 and 2.54 eV in PBEsol. Its other charges were started only there, and on another site its levels may differ.", "VASP then ran HSE06 on three of the defect's structures and on the perfect cell, with the atoms held. Those are the states that were stable in r²SCAN or might become so, and the hybrid hasn't tested any other charge. The valence-band top is the perfect cell's highest level, moved by r²SCAN's step from its k-point to the true top, and the gap of 1.3 eV is HSE06's by our DFT code.", "As the Fermi level rises through the gap, the defect's charge goes from +2 to 0. (+2/0) lies 0.41 eV above the valence-band top and 0.90 eV below the conduction-band bottom. It takes more than one electron at once (negative U), and there the charge +1 lies 0.33 eV higher. No negative state was found to be stable in the gap.", "Counting from the valence-band top, the study from r²SCAN's energies, in the same gap, has (+2/0) at 0.33 eV.", "At a charge of 0, its nearest S (at first 2.10 Å away) moves about 0.15 Å inwards. At a charge of +2, its nearest S (at first 2.10 Å away) moves about 0.8 Å outwards, and two S have formed a bond of 2.08 Å.", "Much of the conduction-band bottom lies on La, whose 4f levels r²SCAN misplaces, so the defect's levels are less sure than usual.", "The remaining notes are on the crystal's structure and ground state.", "The crystal's relaxation began in space group Pna2_1 with 24 atoms in the primitive cell, and ended within 0.03 Å of the higher symmetry of space group Pnma.", "At its size, the gap in r²SCAN is typically 20 to 40% too narrow, by our tests, and can be under half the real one."]}, "run_times": {"this_property": ["Our DFT code, r²SCAN single point (24 atoms, 16 k-points): 20 s on 4 vCPUs (AMD EPYC).", "Our DFT code, HSE06 single point with band energies (24 atoms, 30 k-points, bands at 1 k-point): 3.4 min on 32 vCPUs (AMD EPYC).", "Our DFT code, r²SCAN single point with band energies (24 atoms, 32 k-points, bands at 4 k-points): 36 s on 4 vCPUs (AMD EPYC).", "Our DFT code, r²SCAN DFPT Γ-point phonons, permittivity and Born charges with their ground state (24 atoms, 40 k-points, further k-points of its own for the field's response): 2.6 min on 16 vCPUs (AMD EPYC).", "pydefect, finite-size charge corrections, 11 runs: 2 to 3 s each on 4 vCPUs (AMD EPYC), summing to 29 s.", "Its runs, timed or not, include those on the perfect crystal, and the semilocal search for the defect's structures."]}}